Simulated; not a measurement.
{"formula": "AuIn2", "space_group": "Fm-3m", "property": "relaxed structure and ground state", "method": {"name": "vdW-DF-cx", "program": "VASP 6.6.1", "in_general": "The crystal is relaxed with density functional theory in VASP, a plane-wave PAW code, using vdW-DF-cx, a nonlocal van der Waals functional, with spin. DFT starts from a learned potential's guess (PET-MAD or PET-OMat) where that lies near the starting structure, and from the starting structure too where the guess goes far. A few collinear magnetic orders are tried wherever a moment survives, and the relaxation keeps the starting symmetry unless such an order lowers it. All this is at 0 K, for perfectly ordered crystals, without zero-point energy, spin–orbit coupling or a Hubbard U. VASP gives the energies, forces and stresses, and our own optimiser moves the atoms and the cell, with the stress corrected for the finite cutoff."}, "structure": {"cell": {"a": 6.564}, "sites": [["Au", "4a", 0, 0, 0], ["In", "8c", 0.25, 0.25, 0.25]], "relaxed_in": "vdW-DF-cx", "starting_structure": "a measured one from the Crystallography Open Database", "before_relaxation": {"space_group": "Fm-3m", "cell": {"a": 6.502}, "sites": [["Au", "4a", 0, 0, 0], ["In", "8c", 0.25, 0.25, 0.25]]}}, "values": {"volume_Å3_per_atom": 23.57, "density_g_per_cm3": 10.02, "formation_energy_eV_per_atom": -0.213, "band_gap_eV": 0.0, "magnetic_order": "none"}, "measured": ["Measured at an unlisted temperature: a = 6.502 Å (Wyckoff, Crystal Structures, volume 1, 1963; COD 9009001). The relaxed volume is 2.9% larger."], "notes_on_the_results": {"notes": ["Relaxed AuIn₂: space group Fm-3m, 3 atoms in the primitive cell, 23.57 Å³ per atom, 10.02 g/cm³", "Neighbours: Au has 8 In at 2.84 Å [cube]. In has 4 Au at 2.84 Å and 6 In at 3.28 Å.", "Formation energy: −0.213 eV per atom, from fcc Au (space group Fm-3m) and tetragonal In (space group I4/mmm).", "Magnetism: no moments. No lower state came from starting with parallel spins.", "Band gap (vdW-DF-cx): none, so it is a metal. The density of states at the Fermi level, averaged over about 0.1 eV, is 0.35 per eV per atom."]}, "run_times": {"this_calculation": ["VASP, vdW-DF-cx single point, 3 runs (3 atoms, light settings): from 18 s (7×7×7 k-mesh) to 48 s (7×7×7 k-mesh, spin-polarised) on 16 vCPUs (Intel Xeon), summing to 86 s.", "The learned potential PET-OMat, finite-difference Hessian to precondition DFT's relaxation, 2 runs (3 atoms): 9 to 10 s each on 4 vCPUs (Intel Xeon).", "VASP, vdW-DF-cx relaxation, 2 runs (3 atoms, 3 steps): 75 s (7×7×7 k-mesh) and 2.1 min (12×12×12 k-mesh) on 16 vCPUs (Intel Xeon).", "VASP, vdW-DF-cx single point with band energies (3 atoms, 9×9×9 k-mesh, bands at 72 k-points): 64 s on 16 vCPUs (AMD EPYC).", "Together these used 94 vCPU-minutes."]}}